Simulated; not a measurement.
{"formula": "CePdSbH", "space_group": "P3m1", "property": "relaxed structure and formation energy", "method": {"name": "r²SCAN", "program": "dft", "known_error": "On compounds other than oxides and halides in our tests, it missed measured formation enthalpies by 0.06 eV per atom and volumes by 1.6% on average. Its competing phases and elements may have used any of our builds. Put on one zero, their energies agreed within 0.13 meV per atom in nine of ten, but about one magnetic run in fifty ended in another state."}, "notes": ["A learned potential took the relaxation's first steps, and DFT finished it. No distortion of lower symmetry was looked for, except any that an order of spins or orbitals brings, so the crystal may be unstable against one.", "The values with spin–orbit coupling rest on a further run, with no atom moved and the spins started along c. All the others leave it out.", "The hull is built from a list of measured and predicted phases of these elements, in the same method. Most of those were relaxed by a learned potential and then loosely by DFT, which in a few left the potential's cell as it was.", "In our tests the cohesive energies of 22 transition metals missed by 0.4 eV per atom on average, and a compound carries its elements' errors in proportion.", "The states at the Fermi level are averaged over about 0.1 eV.", "The formation energy leaves out zero-point energy, which matters with so much hydrogen.", "Our list of phases has no other structure of this formula, so none was compared.", "r²SCAN leaves the 4f electron of trivalent Ce at the Fermi level, which can make an insulator a metal. A partly filled 4f shell has several states in r²SCAN, and a calculation can end in one that is up to 0.1 eV per atom above the lowest.", "r²SCAN can give a metal moments that are too large, or that the real one lacks, and can choose the wrong order.", "The moment on Ce is the spin alone, without the orbital moment, which opposes the spin and is usually larger."], "caution": "Some of these results are doubtful; see the notes after them.", "structure": {"cell": {"a": 4.569, "c": 4.183}, "sites": [["Ce", "1a", 0, 0, 0], ["Pd", "1b", "1/3", "2/3", 0.4402], ["Sb", "1c", "2/3", "1/3", 0.5214], ["H", "1b", "1/3", "2/3", 0.0233]], "relaxed_in": "r²SCAN", "before_relaxation": {"source": "a calculated one from the Alexandria database", "space_group": "P3m1", "cell": {"a": 4.542, "c": 4.148}, "sites": [["Ce", "1a", 0, 0, 0], ["Pd", "1b", "1/3", "2/3", 0.4311], ["Sb", "1c", "2/3", "1/3", 0.5295], ["H", "1b", "1/3", "2/3", 0.0043]]}}, "values": {"formation_energy_eV_per_atom": -0.934, "energy_above_hull_meV_per_atom": 0, "cohesive_energy_eV_per_atom": 4.17, "band_gap_eV": 0.0, "states_at_fermi_level_per_eV_per_atom": 0.44, "unenhanced_sommerfeld_coefficient_mJ_per_K2_per_mol_of_atoms": 1.03, "density_g_per_cm3": 8.11, "volume_Å3_per_atom": 18.9, "magnetic_order": "antiferromagnetic", "kind_of_order_is_decided_in_this_method": false, "net_moment_μB_per_formula_unit": 0.0, "formation_energy_with_spin_orbit_eV_per_atom": -0.925, "band_gap_with_spin_orbit_eV": 0.0, "states_at_fermi_level_with_spin_orbit_per_eV_per_atom": 0.51, "dimensions_of_bonding": 3, "is_polar": true, "nearest_neighbours_Å": {"Pd–H": 1.74, "Ce–H": 2.64, "Pd–Sb": 2.66}, "neighbours": {"Ce": "3 H at 2.64 Å, 6 Pd (3 at 3.22 and 3 at 3.53 Å) and 6 Sb (3 at 3.31 and 3 at 3.42 Å)", "Pd": "2 H at 1.74 and 2.44 Å, 3 Sb at 2.66 Å and 6 Ce (3 at 3.22 and 3 at 3.53 Å)", "Sb": "3 Pd at 2.66 Å and 6 Ce (3 at 3.31 and 3 at 3.42 Å)", "H": "2 Pd at 1.74 and 2.44 Å and 3 Ce at 2.64 Å [HPd₂Ce₃ trigonal bipyramid]"}, "lowest_mixture_of_other_formulas": [{"formula": "CePdSb", "space_group": "P6_3mc", "share_of_atoms": 0.75, "formation_energy_eV_per_atom": -1.192, "structure_is_from": "the Materials Project"}, {"formula": "H2", "share_of_atoms": 0.25}], "energy_above_that_mixture_meV_per_atom": -40}, "notes_on_the_results": {"notes": ["Through its 3 H, Ce shares corners with 6 Ce (Ce–H–Ce 120°). That count leaves out Pd and Sb.", "The formation energy is relative to fcc Ce, fcc Pd (ferromagnetic in r²SCAN, unlike the real metal; the moments lower that metal by about 10 meV per Pd atom), rhombohedral Sb and H₂ molecules.", "The relaxed crystal is itself among the listed phases, one from Alexandria.", "The magnetic order is undecided, since the lowest states are too close to rank with confidence."]}, "run_times": {"relaxation_and_ground_state": ["The learned potential PET-MAD, first guess at the structure, which DFT may not use (4 atoms): 14 s on 4 vCPUs (AMD EPYC).", "r²SCAN single point, 2 runs (4 atoms): 9 s (150 k-points, spin-polarised) and 9 s (486 k-points, light settings) on 4 vCPUs (Intel Xeon).", "r²SCAN relaxation, 3 runs (4 atoms, spin-polarised): from 92 s (675 k-points, 8 steps) to 5.2 min (3,888 k-points, 8 steps) on 16 vCPUs (Intel Xeon), summing to 11 min.", "r²SCAN single point, 5 runs (spin-polarised, light settings): from 49 s (4 atoms, 486 k-points) to 82 s (8 atoms, 243 k-points) on 4 vCPUs (Intel Xeon), summing to 5.3 min.", "r²SCAN single point, 4 runs (spin-polarised): from 54 s (8 atoms, 288 k-points, light settings) to 5.7 min (8 atoms, 1,944 k-points) on 16 vCPUs (Intel Xeon), summing to 9.7 min.", "r²SCAN single point with band energies (8 atoms, 1,944 k-points, bands at 393 k-points, spin-polarised): 3.2 min on 16 vCPUs (AMD EPYC).", "r²SCAN single point with density of states (8 atoms, 140 k-points, 1,120-point k-mesh for the density of states, spin-polarised): 45 s on 16 vCPUs (Intel Xeon).", "r²SCAN+SOC single point with density of states (8 atoms, 140 k-points, 1,120-point k-mesh for the density of states): 6.6 min on 16 vCPUs (Intel Xeon).", "Together these used 8.7 vCPU-hours."]}}